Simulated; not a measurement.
{"formula": "Na4Fe2(PO4)3", "space_group": "R-3c", "property": "band gap and magnetic moments under pressure", "method": {"name": "r²SCAN+U (U = 2.5 eV on Fe), from cells of slightly less and more volume with the shape and atoms relaxed, at 0 K", "program": "dft", "known_error": "In our tests of r²SCAN on nine mostly stiff crystals without moments, the gap's dE/d ln V was on average 1.0 eV from the measured one and its dE/dP 7 meV per GPa, though a soft crystal's error per GPa can be many times that, and those tests say nothing of a magnet's slopes."}, "notes": ["The remaining notes are on the crystal's structure and ground state.", "In our tests on oxides, the gap in r²SCAN with a U missed measured ones by 0.5 eV on average, and was about as often too wide as too narrow.", "r²SCAN+U can choose the wrong magnetic order, or give one to a crystal that really has none."], "caution": "Some of these results are doubtful; see the notes after them.", "values": {"gap_slope_with_pressure_meV_per_GPa": 1.8, "gap_slope_with_log_volume_eV": -0.18, "least_direct_gap_slope_with_log_volume_eV": -0.18, "log_moment_slope_with_log_volume": 0.01, "hydrostatic_bulk_modulus_GPa": 96.5}, "structure": {"cell": {"a": 8.972, "c": 21.062}, "sites": [["Na", "6b", 0, 0, 0], ["Na", "18e", 0.3647, 0, 0.25], ["Fe", "12c", 0, 0, 0.1489], ["P", "18e", 0.7011, 0, 0.25], ["O", "36f", 0.0101, 0.2061, 0.6903], ["O", "36f", 0.016, 0.1873, 0.4172]], "relaxed_in": "r²SCAN+U (U = 2.5 eV on Fe)", "starting_structure": "a measured one from the Crystallography Open Database"}, "ground_state": {"method": "r²SCAN+U", "program": "dft", "energy_above_hull_meV_per_atom": 14, "band_gap_eV": 0.19, "magnetic_order": "antiferromagnetic"}, "notes_on_the_results": {"notes": ["With 1% less and more volume (steps of 0.01 in ln V), and the shape and atoms relaxed, in the same magnetic order, the pressure changes by +0.99 and −0.94 GPa, which is a bulk modulus of 96.5 GPa. Each 1% of volume changes a by 0.23% and c by 0.54%.", "The r²SCAN+U gap changes by +2 meV when squeezed and by −2 meV when stretched, so dE/d ln V is −0.18 eV and dE/dP is 1.8 meV per GPa.", "The gap stays direct, so the least direct gap has nearly the same slope.", "The integral of the spin density's size, which is 0.43 μB per atom, changes by −0.01% when squeezed and by +0.01% when stretched, so d ln m/d ln V is 0.01.", "A slope of under 1 eV in the volume is within the method's error, so even its sign is unsure."]}, "run_times": {"this_property": ["r²SCAN+U relaxation in a fixed cell, 5 runs (42 atoms, 108 k-points, spin-polarised): from 49 s (1 step) to 2.0 min (5 steps) on 16 vCPUs (AMD EPYC), summing to 7.3 min.", "r²SCAN+U single point with band energies, 3 runs (42 atoms, 108 k-points, bands at 33 k-points, spin-polarised): 66 to 80 s each on 16 vCPUs (AMD EPYC), summing to 3.7 min.", "Together these used 2.9 vCPU-hours."]}}